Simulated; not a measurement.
{"property": "binding of a point defect to a dislocation", "host": "GaAs", "host_structure": "zinc-blende", "dislocation": "30° Shockley partial", "burgers_vector": "1/6⟨112⟩, 2.31 Å long", "line": "⟨110⟩", "glide_plane": "{111}", "core": "As core", "form": "glide set, with its core atoms paired along the line", "defect": "Ga vacancy", "series": ["Substitutes for Ga, and its vacancy, at the 30° Shockley partial (As core) in GaAs, by defect", "Ga vacancy at the dislocations of GaAs, by dislocation"], "definition": "The defect's energy in the perfect crystal less that at its best place found at the core, each over the same cell without it, so that a positive value means attraction. The defect is defined by the atoms added and removed, and may take any shape. The main value has the Fermi level at the middle of each method's own gap, and on each side the charge that HSE06 makes stable there, among those found. The cores' own bands keep their filling.", "cell": "A periodic cell of 576 atoms, 16.0 Å long along the line, has two straight dislocations of opposite sign, joined by a ribbon of intrinsic stacking fault. Each lies 19 Å from the nearest other, and the cell was strained to cancel its mean stress, except along the line. The two cores are chemically unlike, and can carry opposite charges, which shifts each one's electrostatic potential. One dislocation takes the defect.", "method": "Plane-wave PAW DFT in our DFT code, at 0 K, with no vibrations or spin–orbit coupling. Every run has a cutoff of 330 eV (the middle of its fade, and below the program's default for many elements), with our DFT code's larger frozen core for As, and Gaussian smearing of 0.01 eV. r²SCAN relaxed the structures, at its own lattice. The values in HSE06 and a dielectric-dependent r²SCAN hybrid (8.6% exact exchange, which is 1/ε∞ in r²SCAN) are single points on those. Each supercell's energy follows our DFT code's search for lower electronic states, magnetic ones included. The reference is a perfect supercell of 576 atoms with the same length along the line. Forces are under 0.02 eV/Å, at the k-point (¼, ¼, ¼). Charged cells have Kumagai and Oba's correction, with r²SCAN's static permittivity (a mean of 13.7), and the two cells are aligned by the potential at the atoms farthest from the cores. A charge counts only where our own test finds its carriers bound to the defect, and not spread through the cell or along a core. A carrier that only a hybrid's own relaxation would trap is missed.", "search": "At the core the learned potential PET-MAD made 67 relaxations, from unlike sites and from random leaps. At each charge of the main search another learned potential relaxed 47 starts. In 124 more in all, a neighbour had filled the vacancy. DFT relaxed 30 structures: the lowest of those and some sites picked for their strain or bonding, and at other charges its own lowest and some with a bond opened. The perfect crystal was searched likewise, with 19 in DFT.", "known_errors": "This kind of calculation missed its small check against measurements. In Si, r²SCAN binds neutral O 44% and neutral B 90% more strongly than measured, and neutral Au 53% more weakly, though measurements average over sites. A weaker check of sites, mostly against images of nitride alloys, passed with 9 of 10: in eight cases in GaN, AlN and diamond (four from one experiment) r²SCAN puts the solute on the observed side of the core, as its size alone would, and in GaN it picks the dislocation that gathers more Al, but not the one that gathers more Mg. Binding energies in other hosts, and the charge levels, are unchecked. In 15 repeats, a cell with 1.8 times the atoms changed r²SCAN's binding by 0.025 eV (3%) on average, and by up to 0.08 eV (20%) for a charged dopant in GaAs. In 5, a longer line changed it by 0.016 eV (1%) on average. In 29 random cases, two searches from different seeds, one twice as wide and neither with exchanges of atoms, gave main values within 0.05 eV in 25. For a vacancy and an interstitial in SiC they differed by 0.6 and 0.7 eV (19 and 66%). In 6 cases the energy at some charge differed by over 0.1 eV, so the other charges and the levels are less sure. On 67 bindings in 14 semiconductors, r²SCAN in VASP differed by 0.024 eV (2%) on average, and at most by 0.18 eV (43%), for Cu in InP. That leaves out five in which VASP ended in another spin state, and those in which it gave no value. In 58 tests of r²SCAN, PBEsol and RPBE on small cells, these settings gave forces within 0.5% of those at 600 eV with the default cores.", "doubts": ["A charged defect's binding here includes the electrostatic potential of a charged line, which depends on the distance to the other core, and in a real crystal on its screening."], "charge": {"at_the_core": -2, "in_the_perfect_crystal": -2}, "binding_energy_eV": {"r²SCAN": 1.16, "HSE06": 1.21, "dielectric-dependent r²SCAN hybrid": 1.22}, "agreement": "All find attraction. They span 0.06 eV, or 5% of their mean size.", "by_charge": {"+3": {"r²SCAN at the core": "leaves holes in a band", "r²SCAN in the perfect crystal": "1 As at 2.26 Å from the defect's middle, 0.0 μB"}, "+2": {"r²SCAN at the core": "not calculated", "r²SCAN in the perfect crystal": "1 As + 3 Ga at 2.26–2.70 Å from the defect's middle, 1.0 μB, and metastable, as freeing carriers to a band gains 0.21 eV"}, "+1": {"r²SCAN at the core": "2 As + 2 Ga at 2.38–2.84 Å from the defect's middle, 0.0 μB", "r²SCAN in the perfect crystal": "2 Ga + 1 As at 2.00–2.32 Å from the defect's middle, 0.0 μB", "binding_eV": {"r²SCAN": 1.24, "HSE06": 1.21}}, "0": {"r²SCAN at the core": "2 Ga + 2 As at 1.87–2.47 Å from the defect's middle, 1.0 μB", "r²SCAN in the perfect crystal": "4 As at 2.26–2.29 Å from the defect's middle, 3.0 μB", "binding_eV": {"r²SCAN": 0.98}}, "−1": {"r²SCAN at the core": "4 As at 2.27–2.37 Å from the defect's middle, 0.0 μB", "r²SCAN in the perfect crystal": "4 As at 2.21–2.26 Å from the defect's middle, 0.0 μB", "binding_eV": {"r²SCAN": 1.18, "HSE06": 1.34}}, "−2": {"r²SCAN at the core": "4 As at 2.26–2.41 Å from the defect's middle, 1.0 μB", "r²SCAN in the perfect crystal": "4 As at 2.17–2.35 Å from the defect's middle, 1.0 μB", "binding_eV": {"r²SCAN": 1.16, "HSE06": 1.21}}, "−3": {"r²SCAN at the core": "4 As at 2.21–2.39 Å from the defect's middle, 0.0 μB", "r²SCAN in the perfect crystal": "4 As at 2.18 Å from the defect's middle, 0.0 μB", "binding_eV": {"r²SCAN": 1.07, "HSE06": 1.11}}}, "charge_levels": {"about": "Transitions between the charges that count, in eV above the perfect crystal's valence edge, so with no shallow, hydrogen-like ones. HSE06 has only the charges that r²SCAN makes stable in or near its gap, at the core or in the crystal. The core's are given only within the window in which the clean core stays neutral, as judged by the clean array's bands and by opening a bond to trap two carriers.", "r²SCAN": {"crystal's_gap": 0.96, "in_the_perfect_crystal": {"+1/−1": 0.19, "−1/−2": 0.3, "−2/−3": 0.53}, "window": [0.1, 0.65], "at_the_core": {"+1/−1": 0.21, "−1/−2": 0.32}, "binding_eV_with_the_Fermi_level_at_the_window's_ends": [1.24, 1.07]}, "HSE06": {"crystal's_gap": 1.36, "in_the_perfect_crystal": {"+3/+1": 0.19, "+1/−2": 0.51, "−2/−3": 0.71}, "window": [0.12, 0.93], "at_the_core": {"+1/−1": 0.5, "−1/−2": 0.53, "−2/−3": 0.81}, "binding_eV_with_the_Fermi_level_at_the_window's_ends": [1.06, 1.11]}}, "by_place": {"about": "r²SCAN's binding at each unlike place that it relaxed, with the charge −3 there and in the perfect crystal.", "columns": ["x from the core's middle (Å)", "y", "the clean site's volume (% over the crystal's)", "nearest atoms", "binding (eV)"], "rows": [[1.9, 0.0, 8.4, "4 As at 2.21–2.39 Å from the defect's middle", 1.07], [-2.3, 0.0, 8.0, "4 As at 2.26–2.37 Å from the defect's middle", 1.01], [2.0, 0.0, -0.6, "4 As at 2.06–2.29 Å from the defect's middle", 0.82], [-8.3, -9.8, 0.0, "4 As at 2.16–2.19 Å from the defect's middle", 0.07, "between the dislocations"]]}, "structures_in_r²SCAN": {"about": "Of the main states. Atoms are given in Å from the middle of the defect, with z along the line, and at the core y normal to {111}. The crystal's nearest neighbours are 2.45 Å apart.", "clean_core": {"period_ang": 8.02, "in_8.02_ang_of_line": {"rings_of_3_4_5_or_7_atoms": {"5": 3}, "atoms_without_their_four_usual_neighbours": {"As bonded to 1 As and 3 Ga": 2}}, "shortest_and_longest_bonds_ang": {"Ga–As": [2.4, 2.56], "As–As": [2.53, 2.53]}, "least_and_greatest_bond_angle_deg": [91, 124]}, "at_the_core": {"ang_from_the_core's_middle": 2.3, "side": "level with its middle", "clean_site's_Voronoi_volume_percent_over_the_crystal's": 8.0, "clean_site's_neighbours": {"As": 4}, "electron's_potential_energy_at_the_clean_site_over_the_far_atoms'_eV": -0.3, "nearest_atoms": "4 As at 2.26–2.41 Å from the defect's middle", "ang_off_its_site": 0.0, "host_atoms_that_moved_over_0.3_bonds": 0, "moment_added_to_the_cell_muB": 1.0, "charge_correction_eV": 0.21, "atoms": ["As -1.02 -0.73 1.88", "As 0.34 2.17 0.65", "As 1.83 -0.93 -1.18", "As -1.19 -0.92 -1.88", "Ga -0.80 3.16 -1.30", "Ga -3.44 -0.01 -1.69", "Ga -0.12 -0.02 -3.86", "Ga 1.99 -3.29 -0.41", "Ga -1.35 -3.16 1.99", "Ga -3.31 -0.03 2.25", "Ga -0.24 -0.01 4.10", "Ga 4.09 -0.04 -0.73", "As -0.27 -4.15 -0.06", "Ga -1.38 -3.34 -2.06", "Ga 2.55 3.20 0.87", "As 0.27 2.40 -3.42", "Ga -0.82 3.28 2.48", "As -3.20 2.44 -1.50", "As 2.05 -1.07 -3.67"]}, "in_the_perfect_crystal": {"nearest_atoms": "4 As at 2.17–2.35 Å from the defect's middle", "ang_off_its_site": 0.0, "host_atoms_that_moved_over_0.3_bonds": 0, "moment_added_to_the_cell_muB": 1.0, "charge_correction_eV": 0.22, "atoms": ["As -2.04 -0.75 0.03", "As 0.03 2.18 0.04", "As 1.05 -0.74 -1.77", "As 1.10 -0.78 1.93", "Ga -1.08 3.20 -1.88", "Ga -3.39 -0.05 -1.88", "Ga 0.07 -0.05 -3.90", "Ga -3.43 -0.05 1.89", "Ga -1.10 3.24 1.90", "Ga 3.35 -0.05 -2.03", "Ga 1.16 -3.15 -2.03", "Ga -2.34 -3.15 -0.01", "Ga 2.19 3.25 -0.01", "Ga 1.13 -3.22 1.96", "Ga 3.42 0.01 1.96", "Ga -0.01 0.00 3.96"]}}, "run_times": ["r²SCAN relaxation of the host alone in the dipole's cell, with a search for lower electronic states, in our DFT code (576 atoms): 48 s on one H200.", "a search of a defect's sites and shapes, with the learned potential PET-MAD, 2 runs (576 atoms): 192 to 263 s each on 16 vCPUs (AMD EPYC).", "r²SCAN relaxation of the defect in the dipole's cell, with a search for lower electronic states, in our DFT code, 15 runs (575 atoms): 48 to 101 s each on one H100.", "r²SCAN relaxation of the defect in the dipole's cell, with a search for lower electronic states, in our DFT code, 15 runs (575 atoms): 44 to 230 s each on one H200.", "relaxations with a learned potential, and not DFT, 22 runs (575 atoms): 3 to 14 s each on one shared H100.", "HSE06 single point of the defect in the dipole's cell, with a search for lower electronic states, in our DFT code, 2 runs (575 atoms): 98 to 105 s each on one H100.", "HSE06 single point of the host alone in the dipole's cell, with a search for lower electronic states, in our DFT code (576 atoms): 93 s on one H100.", "HSE06 single point of the defect in the dipole's cell, with a search for lower electronic states, in our DFT code, 2 runs (575 atoms): 86 to 89 s each on one H200.", "r²SCAN relaxation of carriers that the clean core traps, in the dipole's cell, with a search for lower electronic states, in our DFT code (576 atoms): 52 s on one H200.", "r²SCAN relaxation of carriers that the clean core traps, in the dipole's cell, with a search for lower electronic states, in our DFT code (576 atoms): 54 s on one H100.", "HSE06 single point of carriers that the clean core traps, in the dipole's cell, with a search for lower electronic states, in our DFT code (576 atoms): 89 s on one H200.", "dielectric-dependent r²SCAN hybrid single point of the defect in the dipole's cell, with a search for lower electronic states, in our DFT code (575 atoms): 124 s on one H200.", "dielectric-dependent r²SCAN hybrid single point of the host alone in the dipole's cell, with a search for lower electronic states, in our DFT code (576 atoms): 113 s on one H200.", "r²SCAN relaxation of the host alone in the perfect supercell, with a search for lower electronic states, in our DFT code (576 atoms): 41 s on one H100.", "r²SCAN relaxation of the defect in the perfect supercell, with a search for lower electronic states, in our DFT code, 8 runs (575 atoms): 42 to 115 s each on one H200.", "r²SCAN relaxation of the defect in the perfect supercell, with a search for lower electronic states, in our DFT code, 11 runs (575 atoms): 47 to 559 s each on one H100.", "HSE06 single point of the defect in the perfect supercell, with a search for lower electronic states, in our DFT code, 4 runs (575 atoms): 97 to 133 s each on one H100.", "HSE06 single point of the host alone in the perfect supercell, with a search for lower electronic states, in our DFT code (576 atoms): 87 s on one H200.", "HSE06 single point of the defect in the perfect supercell, with a search for lower electronic states, in our DFT code (575 atoms): 87 s on one H200.", "dielectric-dependent r²SCAN hybrid single point of the defect in the perfect supercell, with a search for lower electronic states, in our DFT code (575 atoms): 150 s on one H100.", "dielectric-dependent r²SCAN hybrid single point of the host alone in the perfect supercell, with a search for lower electronic states, in our DFT code (576 atoms): 114 s on one H200."]}